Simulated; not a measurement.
{"formula": "K2TiSe3", "space_group": "C2/c", "property": "refractive index and optical absorption", "method": {"name": "r²SCAN+rVV10 by independent particles, moved to HSE06's gap, without excitons, local fields, phonons or spin–orbit coupling", "program": "dft", "known_error": "In our tests on 54 crystals with direct gaps over 1.2 eV, it missed the refractive index measured below the gap by 3% on average, while Abbe numbers were about a quarter too high, and absorption near the edge was often only half the measured."}, "notes": ["The onsets share the error of HSE06's gap. In our tests on 150 semiconductors to which it gave 1 to 4 eV, HSE06 missed the measured gap by 0.3 eV on average, and was up to about 1 eV too narrow in ionic ones.", "Coordinates of k are in the reciprocal axes of the conventional cell.", "The remaining notes are on the crystal's structure and ground state.", "The gap in r²SCAN+rVV10 is typically 20 to 30% too narrow, by our tests."], "structure": {"cell": {"a": 11.978, "b": 8.61, "c": 6.844, "beta": 95.26}, "sites": [["K", "8f", 0.1569, 0.1683, 0.2047], ["Ti", "4e", 0, 0.5848, 0.25], ["Se", "4e", 0, 0.8558, 0.25], ["Se", "8f", 0.1422, 0.4754, 0.4994]], "relaxed_in": "r²SCAN+rVV10", "starting_structure": "a calculated one, made by putting other elements into a structure from the Materials Project or the Crystallography Open Database and relaxing it with the learned potential PET-OMat"}, "values": {"refractive_index_at_long_wavelengths": 2.41, "electronic_permittivity": 5.82, "refractive_index_at_589_nm": 2.43, "refractive_index_at_589_nm_by_polarisation": {"perpendicular to the ab plane": 2.45, "along a": 2.47, "along b": 2.65}, "birefringence_at_long_wavelengths": 0.423, "birefringence_at_589_nm": 0.192, "abbe_number": null, "onset_of_direct_absorption_at_1_per_μm_eV": 1.81, "onset_above_band_gap_eV": 0.05, "onset_of_direct_absorption_at_10_per_μm_eV": 1.86, "direct_absorption_at_589_nm_per_μm": 10, "efficiency_of_an_ideal_solar_cell_0.5_μm_thick_by_direct_absorption_percent": 26.0}, "ground_state": {"method": "r²SCAN+rVV10", "program": "dft", "energy_above_hull_meV_per_atom": 0, "magnetic_order": "none"}, "notes_on_the_results": {"notes": ["Every transition is moved up by 0.61 eV, which makes the least direct gap 1.81 eV, as in HSE06. The band gap in HSE06 is 1.76 eV, and without phonons nothing is absorbed between the two.", "The transition across r²SCAN+rVV10's least direct gap, at the zone-boundary point k = (1, 0, 0), is weak: its Kane energy 2|p|²/m is 0.53 eV, as a mean over polarisations. The first transition at that point whose mean Kane energy is 1 eV or more lies 0.97 eV higher. But absorption is strong just above that gap, so the transition across the least direct gap doesn't describe the edge.", "Some polarisation reaches 1 per μm at 1.81 eV, and at 2.47 eV all of them do, a spread of 0.66 eV. The first polarisation lies along c and the last along b, 90° apart.", "Up to 9 eV, the mean ε₂, smoothed by 0.1 eV, has peaks of 4.1 at 2.0 eV, 5.8 at 3.2 eV, 6.1 at 4.6 eV and 4.7 at 6.8 eV.", "Light of 589 nm lies above the direct gap, so the index there is the real part of a complex one, which we haven't tested and which can change fast with the wavelength. The mean index doesn't rise from 656 nm to 486, where it is 3.47 and 2.66, so it has no Abbe number.", "Sunlight (AM1.5G) offers 20.7 mA/cm² above the band gap of 1.76 eV, of which a film 500 nm thick on a mirror, with no reflection at its front, absorbs 19.3. With only the radiative loss of a perfect absorber with that gap, a film's efficiency would be 26.0%."]}, "run_times": {"this_property": ["HSE06 single point with band energies (12 atoms, 50 k-points, bands at 2 k-points): 28 s on 16 vCPUs (Intel Xeon).", "r²SCAN+rVV10 single point with independent-particle optics (12 atoms, 50 k-points, 151 bands, k·p interpolation between the k-points): 3.7 min on 4 vCPUs (Intel Xeon).", "r²SCAN+rVV10 single point with independent-particle optics (12 atoms, 50 k-points, 1 k-point for the optics, 30 empty bands): 46 s on 4 vCPUs (Intel Xeon).", "Together these used 25 vCPU-minutes."]}}